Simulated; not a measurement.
{"formula": "Tb3ONSe2", "space_group": "C2/m", "property": "Bader charges", "method": {"name": "r²SCAN, with Bader's analysis of the density", "program": "our DFT code", "known_error": "In our tests on ten compounds of lanthanides with 4f in the core, our DFT code's charge on the lanthanide was 0.03 to 0.08 e higher than VASP's, and no other element's differed by more."}, "notes": ["Sites are numbered by element in the order of the structure's list, and are given only where an element's atoms differ by 0.05 e or more.", "A Bader charge is not an oxidation state: in a salt it's usually smaller, and in an alloy it also counts how the atoms share the space.", "Our own script averages the atoms' charges, and gives any maximum of the density on a bond between two like atoms of a non-metal or metalloid to those atoms.", "The remaining notes are on the crystal's structure and ground state.", "Tb is calculated as trivalent, with its 4f electrons held in the core, so their moment and levels are left out. Its PAW file is pslibrary's, regenerated with an added f projector that was set by agreement with VASP.", "Tb's filled 4f level can really lie above the anions' bands, and narrow the gap greatly.", "The gap in r²SCAN is usually too narrow, unless a real 4f level lies inside it."], "structure": {"cell": {"a": 15.548, "b": 3.914, "c": 9.753, "beta": 98.17}, "sites": [["Tb", "4i", 0.0476, 0, 0.2586], ["Tb", "4i", 0.1943, 0, 0.675], ["Tb", "4i", 0.3926, 0, 0.0555], ["O", "4i", 0.4627, 0, 0.8623], ["N", "4i", 0.0952, 0, 0.811], ["Se", "4i", 0.2141, 0, 0.1497], ["Se", "4i", 0.3702, 0, 0.5289]], "relaxed_in": "r²SCAN", "starting_structure": "a calculated one from the Materials Project"}, "values": {"mean_charges_e": {"Tb": 1.96, "O": -1.41, "N": -1.79, "Se": -1.35}, "charges_of_unlike_sites_e": {"Tb1": 2.01, "Tb2": 1.87, "Tb3": 2.01}, "mean_basin_volumes_Å3": {"Tb": 16.1, "O": 14.0, "N": 17.9, "Se": 33.3}}, "ground_state": {"method": "r²SCAN", "program": "our DFT code", "energy_above_hull_meV_per_atom": 2, "magnetic_order_without_4f_moments": "none"}, "run_times": {"this_property": ["Our DFT code, r²SCAN single point with Bader charges (14 atoms, 144 k-points): 12 s on 16 vCPUs (AMD EPYC)."]}}